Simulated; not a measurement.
{"formula": "Y2C3", "space_group": "I-43d", "property": "lattice thermal conductivity", "of": {"temperature_K": 300}, "method": {"name": "harmonic phonons by finite displacements in r²SCAN", "program": "Our DFT code for the forces and phonopy 4.13 for the interpolation, with our own scripts for the force constants and sums", "known_error": "In our tests of r²SCAN, 11 of 136 crystals with a measured structure had an imaginary mode, and in 7 crystals whose lowest mode was at 20i to 73i cm⁻¹, VASP's lay within 9 cm⁻¹ of it."}, "notes": ["The electrons are smeared by 0.15 eV, which weakens any anomaly that comes from the Fermi surface.", "In a metal an imaginary mode can depend on the functional: in our test on a compound without moments, one of about 70i cm⁻¹ in r²SCAN was a real 75 in PBEsol.", "The k-points can move a metal's low modes far: in our tests a denser mesh raised one by half in one metal, and made a large imaginary one real in another."], "caution": "Some of these results are doubtful; see the notes after them.", "structure": {"cell": {"a": 8.243}, "sites": [["Y", "16c", 0.0501, 0.0501, 0.0501], ["C", "24d", 0.2944, 0, 0.25]], "relaxed_in": "r²SCAN", "starting_structure": "a calculated one from the Materials Project"}, "values": {"conductivity_W_per_m_K": null}, "ground_state": {"method": "r²SCAN", "program": "our DFT code", "energy_above_hull_meV_per_atom": 70, "magnetic_order": "none"}, "notes_on_the_results": {"notes": ["No conductivity was calculated, since the Boltzmann equation needs every phonon to be real.", "The imaginary modes weren't calculated again with more k-points, although too few can make one where the bands are steep.", "There are imaginary modes at 2 of the 3 wavevectors that were calculated. The lowest calculated mode is 93i cm⁻¹ at Γ. It has 69% of its kinetic energy on C and 31% on Y. C moves furthest. So the crystal, as calculated, would distort at 0 K, unless zero-point motion prevents it. Heat can make such a structure stable, which harmonic phonons can't show."]}, "run_times": {"this_property": ["Our DFT code, r²SCAN single point (20 atoms, 6×6×6 k-mesh): 19 s on 4 vCPUs (AMD EPYC).", "Our DFT code, r²SCAN single point, 24 runs: from 17 s (20 atoms, 6×6×6 k-mesh) to 58 s (40 atoms, 108 k-points) on 16 vCPUs, summing to 16 min.", "phonopy, phonon spectrum and thermal properties from given force constants (20 atoms): 2 s on 4 vCPUs (AMD EPYC).", "phonopy, phonon density of states from given force constants (20 atoms): 1 s on 4 vCPUs (AMD EPYC).", "Together these used 4.4 vCPU-hours."]}}